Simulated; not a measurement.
{"formula": "V2Fe3Zn", "space_group": "P4/mmm", "property": "Bader charges", "method": {"name": "r²SCAN, with Bader's analysis of the density", "program": "our DFT code", "known_error": "In our tests on over 100 crystals, our DFT code's and VASP's mean charges of an element differed by 0.01 e in the median, and by about 0.3 e at most, in perchlorates, where our DFT code's match a calculation with all the electrons."}, "notes": ["Sites are numbered by element in the order of the structure's list, and are given only where an element's atoms differ by 0.05 e or more.", "A Bader charge is not an oxidation state: in a salt it's usually smaller, and in an alloy it also counts how the atoms share the space.", "Our own script averages the atoms' charges, and gives any maximum of the density on a bond between two like atoms of a non-metal or metalloid to those atoms.", "Electrons between the atoms, as in an electride, count as an atom's unless the density has a maximum there.", "The remaining notes are on the crystal's structure and ground state.", "r²SCAN puts the magnetic metals Cr, Fe and Co too low in energy beside many of their compounds, so one that has been made can seem unstable, most of all where that element is among its competing phases.", "r²SCAN can give a metal moments that are too large, or that the real one lacks, and can choose the wrong order."], "structure": {"cell": {"a": 2.98, "c": 8.419}, "sites": [["V", "2g", 0, 0, 0.1729], ["Fe", "1c", 0.5, 0.5, 0], ["Fe", "2h", 0.5, 0.5, 0.3274], ["Zn", "1b", 0, 0, 0.5]], "relaxed_in": "r²SCAN", "starting_structure": "a calculated one from the Alexandria database"}, "values": {"mean_charges_e": {"V": 0.86, "Fe": -0.52, "Zn": -0.18}, "charges_of_unlike_sites_e": {"Fe1": -0.73, "Fe2": -0.41}, "mean_basin_volumes_Å3": {"V": 10.3, "Fe": 13.7, "Zn": 12.9}}, "ground_state": {"method": "r²SCAN", "program": "our DFT code", "energy_above_hull_meV_per_atom": 113, "magnetic_order": "antiferromagnetic"}, "run_times": {"this_property": ["Our DFT code, r²SCAN single point with Bader charges (12 atoms, 576 k-points, spin-polarised): 39 s on 16 vCPUs (AMD EPYC)."]}}